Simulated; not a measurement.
{"step": "SiHCl3* → SiHCl2* + Cl*", "covered_by": "Si*, 21 in the cell, or 13.7 a nm²", "face": "NbSi₂(10-12)", "about": "Part of a network of reactions for the thermal atomic layer deposition of NbSi2 on itself. The slab was cut from the crystal at rev-vdW-DF2's lattice (a = 4.810, c = 6.607 Å), and is 7.6 Å thick, with its lowest 52% of atoms held and Si outermost. In rev-vdW-DF2 it had the lowest surface energy, by only 1 to 3%, of 24 endings of 6 low-index faces that aren't polar, each in its smallest cell, at chemical potentials midway between those of the film's equilibria with its two neighbouring solids. In rev-vdW-DF2's tests of this slab with Cl, CO and an adatom, a finer k-mesh than the energies' moved an energy of adsorption by up to 0.006 eV (0.5%), a wider cell (where the site was the same) by 0.01 eV (1.0%), and more held layers by 0.03 eV (2.5%), where the percentages are of those energies' mean size.", "method": "Plane-wave PAW DFT in our DFT code. rev-vdW-DF2 made the structures and vibrations, from starts that learned potentials proposed, and r²SCAN+rVV10, optB88-vdW and RPBE are single points on those structures. optB88-vdW is close kin to rev-vdW-DF2, so their agreement shows little. RPBE has no dispersion, so it binds large fragments too weakly, to the slab and to each other. A star marks what is adsorbed. Energies are electronic, with no zero-point energy unless they say so. PET-MAD ran with D3 dispersion. The slab is Nb27Si60, with its lowest 45 atoms held, in a cell of 1.53 nm² by 27.5 Å, with a dipole correction. Its k-mesh is 2×2 shifted for structures and 3×3 shifted for energies, which are extrapolated from a Gaussian smearing of 0.2 eV. Each energy had a search for lower electronic states. rev-vdW-DF2's also tested for a magnet, and the other methods have spin only where it found one. In a bond or a structure the slab's atoms are marked (s) and the layer's (l), and z is from the slab's highest atom under the layer alone. Atoms count as bonded within 1.22 times the sum of their covalent radii plus 0.1 Å, and hollows of different stacking aren't told apart. Wavenumbers are with the slab held still, so by the reduced mass the stretch of a bond to one of its atoms is too low, by up to about half where that atom is much the lighter. The layer is held still too, so the stretch of a heavy atom's bond to one of its light atoms can be several times too low. The layer serves as the surface. Its atoms stay near their places in the lowest arrangement found in which all touch the slab, and none of the slab's moves by over about 1.8 Å. Each energy is taken against that layer alone. Whatever the equation names is added to the whole layer. Whether such a layer would form, or last at a process's temperature, isn't tested here. Each reactant and product is at its lowest found, in a cell of its own with the whole layer. But SiHCl3* was sought by landing the free molecule, so a lower form may lie behind a barrier. A path may pass through such a form, and the values still count from the given one.", "the_layer_alone_in_rev-vdW-DF2": {"copies_by_their_bonds": {"Si to 1 Nb and 1 Si": 9, "Si to 1 Si": 4, "Si to 2 Nb and 2 Si": 2, "Si to 1 Nb and 3 Si": 2, "Si to 1 Nb and 2 Si": 2, "Si to 2 Nb and 1 Si": 1, "Si to 2 Si": 1}, "contacts_of_bonding_length_between_copies": {"Si–Si": 29}}, "search": "The learned potential PET-MAD began 18 scans and 40 guesses with the bonds half made, and refined the lowest. DFT tried 2 of its lowest paths, and a lower one may exist. Moves between sites are taken to be faster than the step.", "known_errors": ["Against 15 barriers of small molecules on Ru, Rh, Ir and NiAl, derived from measurements (three are those of functionals that match molecular beams, one of them RPBE), the mean absolute error was 0.41 eV (46% of the mean size) in rev-vdW-DF2, 0.50 (55%) in r²SCAN+rVV10, 0.35 (39%) in optB88-vdW and 0.16 (18%) in RPBE. On average rev-vdW-DF2 put the 7 from the gas 0.56 eV (77%) too low, the 5 splittings on the surface 0.29 eV (31%) too low and the 3 recombinations 0.28 eV (22%) too high. In rev-vdW-DF2, 29 differences between them of over 0.2 eV (0.87 on average) were 58% off, and 86% had the right sign. So rev-vdW-DF2 missed our pass mark (0.2 eV and 25%, with differences under 50% off and 85% right in sign). RPBE met it. Trends between faces are barely tested. No measured case had a halogen, a precursor or a large ligand, or was on Mo or a silicide.", "That check is of clean faces. Among spectators only two values were checked, water's binding among O on Ru and CO's barrier to burning among O on Rh (with 0.44 of a layer, against the measured 0.5), and the mean absolute error was 0.18 eV (20% of the mean size) in rev-vdW-DF2, 0.33 (37%) in r²SCAN+rVV10, 0.18 (21%) in optB88-vdW and 0.27 (30%) in RPBE. These are too few for a pass.", "A lower arrangement may exist. A fragment that is no step's reactant has seldom had such a start.", "Of 161 random states and tops on covered faces, a search twice as long from another seed found one lower by over 0.1 eV for 29 (18%), by 1.12 eV at most, and only a higher one for 25. It found one for 1 of the 2 that had none.", "In 14 random cases with no spin in the narrower cells, VASP's r²SCAN+rVV10 gave the saddles' heights over their two ends within 0.008 eV of this program's on average (1.0% of their mean size), and 0.04 eV at worst."], "outcome": "The top is a saddle that was converged on DFT's forces, with a negative curvature along its mode. DFT relaxations from its two sides gave the structures before and after it. Those could stop at 0.05 eV/Å, so either may be a shelf and no true minimum.", "top_above_the_reactants_eV": {"covered": {"r²SCAN+rVV10": 0.83, "optB88-vdW": 0.83, "RPBE": 1.06}}, "top_above_the_free_molecule_eV": {"covered": {"r²SCAN+rVV10": 0.35, "optB88-vdW": 0.23, "RPBE": 1.39, "signs": "agree"}}, "top_above_the_products_eV": {"covered": {"rev-vdW-DF2": 1.8, "r²SCAN+rVV10": 2.04, "optB88-vdW": 1.99, "RPBE": 2.26, "range": "0.46 eV, 23% of their mean size (0.24 eV without RPBE)"}}, "reaction_energy_eV": {"covered": {"rev-vdW-DF2": -0.99, "r²SCAN+rVV10": -1.2, "optB88-vdW": -1.16, "RPBE": -1.2, "range": "0.21 eV, 18% of their mean size (0.21 eV without RPBE)", "signs": "agree"}}, "rates": {"about": "By transition-state theory, at kT/h over the highest in free energy of the top and the two sides, with no tunnelling, diffusion or count of equivalent paths. Where two fragments meet, a constant is per site, and is to be multiplied by both coverages. The adsorbate's atoms vibrate harmonically on a rigid slab, with imaginary modes and those under 50 cm⁻¹ raised to that, which understates the entropy of what is loosely bound. They leave out the layer's own vibrations and the entropy of its arrangements.", "°C": [200, 300, 400], "forward": {"rev-vdW-DF2_zero_point_change_to_the_top_eV": -0.04, "rev-vdW-DF2_prefactor_over_the_top_at_300_°C_per_s": "1.1e+12", "log10_rate_constant_per_s": {"rev-vdW-DF2": [3.8, 5.3, 6.3], "r²SCAN+rVV10": [3.5, 5.1, 6.1], "optB88-vdW": [3.5, 5.1, 6.1], "RPBE": [1.2, 3.1, 4.5], "range": [2.6, 2.2, 1.8], "range_without_RPBE": [0.3, 0.2, 0.2]}}, "backward": {"rev-vdW-DF2_zero_point_change_to_the_top_eV": -0.03, "rev-vdW-DF2_prefactor_over_the_top_at_300_°C_per_s": "2.8e+12", "log10_rate_constant_per_s": {"rev-vdW-DF2": [-6.5, -3.1, -0.8], "r²SCAN+rVV10": [-9.0, -5.2, -2.6], "optB88-vdW": [-8.5, -4.8, -2.2], "RPBE": [-11.4, -7.2, -4.2], "range": [4.9, 4.1, 3.4], "range_without_RPBE": [2.5, 2.1, 1.8]}}, "from_the_gas": {"about": "Of an ideal gas that is trapped at every collision, and then either leaves or takes this step, on 15 sites a nm².", "collisions_per_site_and_s_at_10_Pa": [6900.0, 6300.0, 5800.0], "log10_chance_per_collision": {"rev-vdW-DF2": [-7.5, -6.7, -6.2], "r²SCAN+rVV10": [-7.8, -7.0, -6.4], "optB88-vdW": [-6.5, -6.0, -5.5], "RPBE": [-18.9, -16.2, -14.2], "range": [12.4, 10.2, 8.7], "range_without_RPBE": [1.3, 1.0, 0.9]}}}, "in_rev-vdW-DF2": {"apart": {"SiHCl3*": "no bond to the slab", "Cl*": "Cl to 1 Si", "SiHCl2*": "Si to 1 Si"}, "along_the_path": {"before": {"eV_against_the_top_on_the_structures_mesh": -0.8, "parting_Cl1–Si2_Å": 2.05, "bonded": "no bond to the slab"}, "top": {"eV_against_the_top_on_the_structures_mesh": 0.0, "parting_Cl1–Si2_Å": 2.39, "bonded": "Cl to 1 Si; Si to 1 Si"}, "after": {"eV_against_the_top_on_the_structures_mesh": -1.03, "parting_Cl1–Si2_Å": 4.62, "bonded": "Cl to 1 Si; Si to 1 Si"}}, "at_the_top": {"bonds_to_the_slab_Å": {"Cl1–Si(l)": [2.51], "Si2–Si(l)": [2.68]}, "own_bonds_Å": {"Cl1–Si2": 2.39, "Si2–H3": 1.5, "Si2–Cl4": 2.06, "Si2–Cl5": 2.06}, "bader_charge_e": -0.29, "bader_charges_e": {"Cl1": -0.64, "Si2": 2.42, "H3": -0.61, "Cl4": -0.73, "Cl5": -0.72}, "work_function_eV": {"the_layer_alone": 4.68, "with_it": 4.79}, "wavenumbers_cm-1": "168i 36 52 64 84 91 148 170 192 222 449 492 599 879 1999", "structure_Å": "Cl1 0.00 0.00 3.96; Si2 2.26 0.49 3.33; H3 1.67 0.37 1.96; Cl4 2.32 2.33 4.24; Cl5 3.04 -1.03 4.47; Si(l) -0.38 -0.70 1.58; Si(l) 4.41 0.78 1.77"}}, "notes": ["SiHCl3* is taken as it lands from the gas, with no full bond from its Si to the slab. A form with one may be much lower, and may be the one in which it lands on another face.", "The clean face's top is no saddle.", "The two faces' tops are bound in unlike ways, so their difference includes a change of path.", "In RPBE the reactant lies above the free molecule at this structure, so barriers and rates from that state mean little there."], "doubts": ["Some of these results are doubtful; see the notes after them."], "notes_on_the_results": {"doubts": ["Cl* moves an atom of the slab or the layer by 1.18 Å, so it doesn't simply lie on the face as that was cut.", "SiHCl2* moves an atom of the slab or the layer by 1.15 Å, so it doesn't simply lie on the face as that was cut."]}, "run_times": ["a search for a fragment's layers with the learned potential PET-MAD (120 atoms): 4,608 s on 16 vCPUs (AMD EPYC).", "anneals by molecular dynamics, and relaxations with a learned potential, and not DFT (108 atoms): 109 s on one shared H100.", "relaxations with a learned potential, and not DFT (108 atoms): 1 s on one shared H100.", "rev-vdW-DF2 relaxation of a slab in our DFT code, 5 runs (108 atoms): 69 to 243 s each on 16 vCPUs (AMD EPYC, Intel Xeon).", "rev-vdW-DF2 single point on a slab in our DFT code, with a search for lower electronic states, 4 runs (108 to 113 atoms): 25 to 556 s each on 16 vCPUs (AMD EPYC, Intel Xeon).", "a search for a fragment's poses with the learned potential PET-MAD (113 atoms): 669 s on 16 vCPUs (Intel Xeon).", "a search for a step's saddles with the learned potential PET-MAD (113 atoms): 2,212 s on 16 vCPUs (Intel Xeon).", "rev-vdW-DF2 search for a saddle and its ends in our DFT code, with the learned potential PET-MAD choosing the steps (113 atoms): 1,172 s on 16 vCPUs (AMD EPYC).", "r²SCAN+rVV10 single point on a slab in our DFT code, with a search for lower electronic states, 2 runs (108 to 113 atoms): 190 to 526 s each on 16 vCPUs (AMD EPYC, Intel Xeon).", "optB88-vdW single point on a slab in our DFT code, with a search for lower electronic states, 2 runs (108 to 113 atoms): 75 to 140 s each on 16 vCPUs (AMD EPYC, Intel Xeon).", "RPBE single point on a slab in our DFT code, with a search for lower electronic states, 2 runs (108 to 113 atoms): 40 to 109 s each on 16 vCPUs (AMD EPYC, Intel Xeon).", "rev-vdW-DF2 force constants of an adsorbate by finite differences in our DFT code (113 atoms): 1,363 s on 16 vCPUs (Intel Xeon)."]}